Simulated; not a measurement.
{"formula": "DyCoO3", "space_group": "Pnma", "property": "Bader charges", "method": {"name": "r²SCAN+U (U = 2.3 eV on Co), with Bader's analysis of the density", "program": "our DFT code", "known_error": "In our tests on ten compounds of lanthanides with 4f in the core, our DFT code's charge on the lanthanide was 0.03 to 0.08 e higher than VASP's, and no other element's differed by more."}, "notes": ["A Bader charge is not an oxidation state: in a salt it's usually smaller, and in an alloy it also counts how the atoms share the space.", "Our own script averages the atoms' charges, and gives any maximum of the density on a bond between two like atoms of a non-metal or metalloid to those atoms.", "The remaining notes are on the crystal's structure and ground state.", "Dy is calculated as trivalent, with its 4f electrons held in the core, so their moment and levels are left out. Its PAW file is pslibrary's, regenerated with an added f projector that was set by agreement with VASP.", "In a compound of low-spin Fe, Co or Ni without moments, the gap in r²SCAN+U can be too wide as well as too narrow."], "caution": "The crystal's structure or ground state is in some doubt; see the notes after the results.", "structure": {"cell": {"a": 5.402, "b": 7.362, "c": 5.132}, "sites": [["Dy", "4c", 0.0687, 0.25, 0.4818], ["Co", "4a", 0, 0, 0], ["O", "4c", 0.4749, 0.25, 0.5963], ["O", "8d", 0.2004, 0.5489, 0.6955]], "relaxed_in": "r²SCAN+U (U = 2.3 eV on Co)", "starting_structure": "a measured one from the Crystallography Open Database"}, "values": {"mean_charges_e": {"Dy": 2.2, "Co": 1.5, "O": -1.23}, "mean_basin_volumes_Å3": {"Dy": 12.4, "Co": 7.1, "O": 10.5}}, "ground_state": {"method": "r²SCAN+U", "program": "our DFT code", "energy_above_hull_meV_per_atom": 0, "magnetic_order_without_4f_moments": "none"}, "notes_on_the_results": {"notes": ["The remaining notes are on the crystal's structure and ground state.", "Learned potentials relaxed some other structures of this formula and put them higher, and DFT didn't calculate them, so one may still be lower."]}, "run_times": {"this_property": ["Our DFT code, r²SCAN+U single point with Bader charges (20 atoms, 200 k-points): 60 s on 4 vCPUs (AMD EPYC)."]}}